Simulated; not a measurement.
{"formula": "Y2Pt3Ga5", "space_group": "Cmc2_1", "property": "relaxed structure and formation energy", "method": {"name": "r²SCAN", "program": "dft", "known_error": "On alloys and other crystals with few anions or none in our tests, it missed measured formation enthalpies by 0.05 eV per atom and volumes by 1.5% on average. Its competing phases and elements may have used any of our builds. Put on one zero, their energies agreed within 0.13 meV per atom in nine of ten, but about one magnetic run in fifty ended in another state."}, "notes": ["A learned potential took the relaxation's first steps, and DFT finished it. No distortion of lower symmetry was looked for, except any that an order of spins or orbitals brings, so the crystal may be unstable against one.", "The values with spin–orbit coupling rest on a further run, with no atom moved. All the others leave it out.", "The hull is built from a list of measured and predicted phases of these elements, in the same method. Most of those were relaxed by a learned potential and then loosely by DFT, which in a few left the potential's cell as it was.", "In our tests the cohesive energies of 22 transition metals missed by 0.4 eV per atom on average, and a compound carries its elements' errors in proportion.", "The states at the Fermi level are averaged over about 0.1 eV.", "A label such as Y1 counts that element's sites, in the structure's order.", "The formation energy is relative to hcp Y (ferromagnetic in r²SCAN, unlike the real metal; the moments lower that metal by about 40 meV per Y atom), fcc Pt and α-Ga.", "Our list of phases has no other structure of this formula, so none was compared."], "structure": {"cell": {"a": 4.327, "b": 24.654, "c": 6.728}, "sites": [["Y", "4a", 0, 0.0165, 0], ["Y", "4a", 0, 0.3252, 0.0219], ["Pt", "4a", 0, 0.1059, 0.732], ["Pt", "4a", 0, 0.2747, 0.5348], ["Pt", "4a", 0, 0.4472, 0.7838], ["Ga", "4a", 0, 0.1037, 0.3393], ["Ga", "4a", 0, 0.2058, 0.8304], ["Ga", "4a", 0, 0.2083, 0.2335], ["Ga", "4a", 0, 0.3775, 0.4879], ["Ga", "4a", 0, 0.4491, 0.1781]], "relaxed_in": "r²SCAN", "before_relaxation": {"source": "a calculated one from the Alexandria database", "space_group": "Cmc2_1", "cell": {"a": 4.353, "b": 24.915, "c": 6.779}, "sites": [["Y", "4a", 0, 0.0164, 0], ["Y", "4a", 0, 0.3252, 0.0198], ["Pt", "4a", 0, 0.106, 0.7326], ["Pt", "4a", 0, 0.2745, 0.5296], ["Pt", "4a", 0, 0.4484, 0.7838], ["Ga", "4a", 0, 0.1036, 0.3393], ["Ga", "4a", 0, 0.2061, 0.8235], ["Ga", "4a", 0, 0.2077, 0.2314], ["Ga", "4a", 0, 0.3773, 0.4916], ["Ga", "4a", 0, 0.4489, 0.1781]]}}, "values": {"formation_energy_eV_per_atom": -0.972, "energy_above_hull_meV_per_atom": 3, "cohesive_energy_eV_per_atom": 4.92, "band_gap_eV": 0.0, "states_at_fermi_level_per_eV_per_atom": 0.4, "unenhanced_sommerfeld_coefficient_mJ_per_K2_per_mol_of_atoms": 0.95, "density_g_per_cm3": 10.29, "volume_Å3_per_atom": 17.95, "magnetic_order": "none", "formation_energy_with_spin_orbit_eV_per_atom": -0.962, "band_gap_with_spin_orbit_eV": 0.0, "states_at_fermi_level_with_spin_orbit_per_eV_per_atom": 0.4, "dimensions_of_bonding": 3, "is_polar": true, "nearest_neighbours_Å": {"Pt–Ga": 2.53, "Y–Pt": 2.85, "Y–Ga": 2.98}, "neighbours": {"Y1": "6 Pt at 2.85 to 3.40 Å, 8 Ga at 2.98 to 3.40 Å and 2 Y at 3.46 Å", "Y2": "10 Ga at 3.02 to 3.39 Å and 6 Pt at 3.09 to 3.50 Å", "Pt1": "6 Ga at 2.55 to 2.80 Å and 3 Y (1 at 2.85 and 2 at 3.09 Å)", "Pt2": "7 Ga at 2.55 to 2.62 Å and 2 Y at 3.28 Å", "Pt3": "5 Ga (2 at 2.53, 1 at 2.63 and 2 at 2.65 Å) and 5 Y (2 at 3.02, 2 at 3.12 and 1 at 3.41 Å)", "Ga1": "3 Pt (2 at 2.53 and 1 at 2.64 Å), 3 Ga (1 at 2.68 and 2 at 3.24 Å) and 4 Y (2 at 3.04, 1 at 3.14 and 1 at 3.15 Å)", "Ga2": "4 Pt (1 at 2.55, 2 at 2.61 and 1 at 2.62 Å), 5 Ga (1 at 2.71, 2 at 3.10 and 2 at 3.17 Å) and 3 Y (2 at 3.09 and 1 at 3.21 Å)", "Ga3": "3 Pt (2 at 2.58 and 1 at 2.61 Å), 4 Ga (1 at 2.68, 1 at 2.71 and 2 at 3.10 Å) and 3 Y (2 at 3.02 and 1 at 3.21 Å)", "Ga4": "4 Pt (1 at 2.55, 1 at 2.63 and 2 at 2.80 Å), 5 Ga (1 at 2.73, 2 at 3.17 and 2 at 3.24 Å) and 3 Y (1 at 3.39 and 2 at 3.40 Å)", "Ga5": "4 Pt (2 at 2.58 and 2 at 2.65 Å), 1 Ga at 2.73 Å and 5 Y (2 at 2.98, 2 at 3.18 and 1 at 3.23 Å)"}, "shortest_distances_of_other_pairs_Å": {"Pt–Pt": 3.94}, "lowest_mixture_of_other_formulas": [{"formula": "YPt2Ga4", "space_group": "Pnma", "share_of_atoms": 0.438, "formation_energy_eV_per_atom": -0.869, "structure_is_from": "Alexandria"}, {"formula": "YPtGa2", "space_group": "Cmcm", "share_of_atoms": 0.35, "formation_energy_eV_per_atom": -1.015, "structure_is_by_analogy": true}, {"formula": "Y4Pt7Ga6", "space_group": "Im-3m", "share_of_atoms": 0.212, "formation_energy_eV_per_atom": -1.127, "structure_is_from": "our own calculations"}], "energy_above_that_mixture_meV_per_atom": 3}, "notes_on_the_results": {"notes": ["The relaxed crystal is itself among the listed phases, one from Alexandria.", "No lower state came from starting with parallel spins."]}, "run_times": {"relaxation_and_ground_state": ["The learned potential PET-MAD, first guess at the structure, which DFT may not use (20 atoms): 14 s on 4 vCPUs (AMD EPYC).", "r²SCAN single point, 5 runs (20 atoms): from 16 s (120 k-points, light settings) to 2.0 min (120 k-points, spin-polarised, light settings) on 4 vCPUs, summing to 5.3 min.", "r²SCAN relaxation (20 atoms, 120 k-points, 6 steps): 89 s on 4 vCPUs (Intel Xeon 6975P-C).", "r²SCAN single point with band energies (20 atoms, 120 k-points, bands at 125 k-points): 4 s on one H100 GPU.", "r²SCAN single point with density of states (20 atoms, 100 k-points, 800-point k-mesh for the density of states): 38 s on 16 vCPUs (AMD EPYC).", "r²SCAN+SOC single point with density of states (20 atoms, 100 k-points, 800-point k-mesh for the density of states): 3.0 min on 16 vCPUs (Intel Xeon).", "Together these used 86 vCPU-minutes and 4 s of an H100."]}}